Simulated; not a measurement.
{"film": "amorphous In–Ga oxide (In:Ga = 2:1)", "defect": "an oxygen vacancy", "method": "Plane-wave PAW DFT in our DFT code, at the one k-point (¼, ¼, ¼) and at the film's own fixed lattice. r²SCAN found the structures, with the middle of a smooth cutoff at 330 eV in the searches and then at 540 eV. HSE06, DD-PBE0 and HISS are single points at those structures, at 510 eV. DD-PBE0 has 1/ε∞ = 0.259 of exact exchange, by the film's calculated ε∞, and HISS is a double range-separated hybrid. An even number of electrons was relaxed without spin, and then tested for a lower magnetic state in r²SCAN, but in the hybrids only at saddles with a narrow gap. \"HSE06, relaxed\" is no single point, but has each structure converged again in HSE06. At each charge DFT relaxed starting structures about the site, and for a full shell that stayed there a learned potential proposed more. The lowest form at the site was taken, which needn't be the lowest in the cell. Where hops were searched, it then settled, step by step, into any lower minimum that it reaches with its electrons kept, either over less than 0.2 eV or, if that minimum is no hop away, by a way no higher than its lowest hop. Values are for the settled form unless they say otherwise. A vacancy lies at that O site of the perfect film which is left over when all O are matched to those by the least movement, so it can move while trapped electrons stay on some of the same metals. An ionised one often settles at another site, and its main level then includes that move. Annealing, which wasn't done, would let an ionised one find lower sites and the glass close up further about it, and so raise its levels. A formation energy has the Fermi level at the conduction edge, counts O from ½O₂ and H from ½H₂ at rest, and has Kumagai and Oba's correction for a charge's images. A level (q/q′) is the Fermi level at which those charges tie. Levels are counted from the same method's conduction edge in the perfect cell, with its atoms at rest, so a negative one is in the gap and a positive one in the band. A hop moves an O or H by over 1.5 Å to another site, or changes what an H is bonded to. It keeps any trapped electrons at every minimum and saddle on its way, and in r²SCAN has a barrier back of at least 0.15 eV. Its barrier is r²SCAN's highest saddle over the start, with no zero-point energy or correction for images. Where it has several, those within 0.1 eV of that one were tested too, and some lower ones, as where its prefactor is large. Its rate adds the waiting time over any of them that lengthens the wait by a quarter or more in some method. An untested one may still be the slowest. A rate is along that one way, and counts no time in any minimum but the start. A hop's end may fall further. A single hop may be undone, so these aren't the activation energies of diffusion. Rates are from harmonic transition-state theory with quantum modes and no thermal expansion, times Skodje and Truhlar's tunnelling factor for a parabolic barrier. A prefactor is one saddle's rate divided by exp(−barrier/kT), so it includes the zero-point energy, which the barrier leaves out. Every method's rate has r²SCAN's prefactor, in which any other mode within 15 cm⁻¹ of zero counts as 15. A site that has no such form, as one that traps nothing, has no value. A hop is a site's lowest of its sort in r²SCAN, even where the defect would sooner ionise. A site has no value where none of that sort was converged, and may have none where its search suggests a lower one, so those that have one needn't be typical. Nor has it one in a method in which the hop is shallow, with a filled level at its start or a counted saddle over the conduction edge or within 0.3 eV of it. Two sites of a cell that give the same values, as where they lead to one form, count once. Each quantity is over the sites that have it in all the methods shown, and a method that lacks over a fifth of its sites isn't shown. Sites are grouped by the metals about the vacant site, the hydroxyl's O or the hydride, and for a level about the O that was taken out.", "film's_making": "The film is modelled by 8 cubic, periodic and stoichiometric cells of 180 atoms, with no surface and no hydrogen of their own. A learned potential cooled each from a melt, at 10 K/ps from 1,900 to 700 K, at no pressure. r²SCAN relaxed the cells to zero pressure, though a cube keeps a shear stress of about 1 GPa, and aged them: it put a vacancy (neutral, and +2) or a proton at each O, or a hydride beside each metal atom, relaxed, undid that and relaxed again, and kept any form that was over 0.04 eV lower with no O–O or metal–metal bond. A wider search can still find lower ones. A sputtered or ALD film isn't made so, and its structure may differ.", "known_errors": {"levels": "At 34 sites r²SCAN's search was repeated with twice the effort and another seed. Of their 60 forms, 49 kept their energy within 0.05 eV. Seven came out lower, by up to 0.4 eV (about 30% of r²SCAN's gap), and four higher, by up to 0.75. Forms in five compositions were relaxed again in cells eight times as large, in r²SCAN at the lower cutoff and with no new search. Some bare vacancies then gave their electrons to the band, and fell by 0.4 to 1.5 eV (30% of r²SCAN's gap or more), so the small cell can hold forms that a film wouldn't. They were all three neutral ones whose filled level lay within 0.3 eV of the conduction edge, three of 13 from there to 0.7, and seven of nine at +1 within 0.6, but none of 13 deeper forms. With electrons kept at the defect, 39 levels moved by 0.05 eV (root mean square; 4% of that gap), and 81 formation energies by 0.06, but 20 others, in which more than five atoms move over 0.5 Å, by 0.18 (15%). At the same structures, 16 r²SCAN levels differed in VASP by 0.04 eV, and 40 formation energies by 0.07 (root mean squares; 3 and 5% of the gap). From each method's conduction edge, 29 levels lay on average 0.57 eV higher in r²SCAN than in the RPA with G₀W₀'s edge, and 0.40 higher in HSE06 (19 and 14% of G₀W₀'s gap). DD-PBE0's and HISS's differed from the RPA's by 2 and 5% of it (root mean squares), though their gaps are 17% wider. Where the ionised vacancy barely stays at its site, how far it settles depends on the search. ", "hops": "At 34 sites r²SCAN's search was repeated with twice the effort and another seed. Of their 50 lowest barriers, 37 stayed within 0.05 eV. The rest moved by a median of 24%, and three several-fold, mostly as the defect began in another form. At the full cutoff and with opposite finite differences, 12 hops' r²SCAN prefactors moved by 0.08 of a decade (root mean square; 20%), but the harmonic approximation itself wasn't tested. Converged again in cells eight times as large, in r²SCAN at the lower cutoff, 61 barriers moved by 0.10 eV (root mean square; 12% of their mean), and most where the defect rearranges the film widely. Nine more had saddles whose filled level lay over r²SCAN's conduction edge or within 0.3 eV of it, and at least four of those ionised. Even with their electrons kept at the defect, the nine fell by 25% on average (17% in HSE06 at those structures), and two by over 75%. At the same structures, 31 r²SCAN barriers differed in VASP by 0.05 eV (root mean square; 6%). Against the RPA at the same structures, 36 barriers of defects with H were on average 12% lower in r²SCAN, and 7 to 8% in HSE06 and DD-PBE0, while HISS's scattered by 12%. For 24 of bare vacancies, the root mean square difference was 5% in HSE06 and DD-PBE0, 10% in r²SCAN and 14% in HISS. "}, "lab_check": {"levels": "We found no measured thermodynamic level or formation energy of this defect in an amorphous film, so those and their trends with composition are unchecked. In crystalline ZnO, each method makes the vacancy deep, with no stable +1 charge, as is observed. Its filled level's depth there was 32% (1.0 eV) less than its absorption peak's energy in HSE06, which misses our bar of 0.8 eV, and 9 to 11% less in DD-PBE0 and HISS. With no bar set, 53 neutral vacancies' filled levels in amorphous InGaZnO₄ were compared with the mean optical depths of states in two sorts of transistor, which were put down to vacancies only by comparison with DFT. On average HSE06's were 17 and 31% too shallow, DD-PBE0's 36 and 13% too deep, and HISS's within 15%. HSE06's gap of amorphous InGaZnO₄ is 21% under measured ones, and DD-PBE0's and HISS's are 8 to 9% over.", "hops": "We found no measured barrier or rate that is known to be this defect's, so these values are unchecked. Models of films' anneals and transistors' drift that were built on like calculations have missed their tests against measurements."}, "density_g/cm³": 6.44, "sites": "32 in 8 cells, each chosen at random, apart from its cell's others", "of_which_are_in_a_lower_form_of_their_cell,_to_which_the_defect_led,_and_needn't_be_typical": 6, "mean_gap_eV": {"HSE06": 2.44, "DD-PBE0": 3.21, "HISS": 3.39, "HSE06, relaxed": 2.49}, "other_sites_by_their_stable_charge_at_the_conduction_edge,_before_any_hop": {"HSE06": {"+2": 26, "0": 2, "+1": 1}, "DD-PBE0": {"+2": 18, "0": 11}, "HISS": {"+2": 17, "0": 12}, "HSE06, relaxed": {"+2": 22, "0": 3}}, "the formation energy at charge +2, in eV": {"sites": 30, "mean": {"HSE06": 2.41, "DD-PBE0": 3.1, "HISS": 3.43, "HSE06, relaxed": 2.49}, "standard_deviation": {"HSE06": 0.74, "DD-PBE0": 0.74, "HISS": 0.84, "HSE06, relaxed": 0.73}, "least": {"HSE06": 0.93, "DD-PBE0": 1.6, "HISS": 1.59, "HSE06, relaxed": 0.97}, "most": {"HSE06": 3.7, "DD-PBE0": 4.41, "HISS": 4.9, "HSE06, relaxed": 3.85}, "HSE06's_mean_by_the_metals": {"In2Ga": "2.16 at 10 sites", "In2Ga2": "2.56 at 4 sites", "In3": "2.64 at 3 sites", "In3Ga": "2.43 at 4 sites", "In4": "2.63 at 5 sites", "InGa2": "2.41 at 4 sites"}}, "the level (+2/0) from the conduction edge, in eV": {"sites": 25, "mean": {"HSE06": 0.5, "DD-PBE0": 0.17, "HISS": 0.23, "HSE06, relaxed": 0.46}, "standard_deviation": {"HSE06": 0.38, "DD-PBE0": 0.38, "HISS": 0.43, "HSE06, relaxed": 0.37}, "least": {"HSE06": -0.28, "DD-PBE0": -0.62, "HISS": -0.58, "HSE06, relaxed": -0.31}, "most": {"HSE06": 1.08, "DD-PBE0": 0.76, "HISS": 0.94, "HSE06, relaxed": 1.01}, "HSE06's_mean_by_the_metals": {"In2Ga": "0.56 at 10 sites", "In2Ga2": "0.55 at 3 sites", "In4": "0.28 at 5 sites", "InGa2": "0.78 at 4 sites"}, "note": "It leaves out the 3 at which r²SCAN traps nothing, which probably lowers it. At 1 of the film's sites the form at charge 0 lies over 1 eV above another trap that its search found, and such sites raise the mean. At 7 of those 25 sites it rests on a form that is shallow in r²SCAN, with a filled level over the conduction edge or within 0.3 eV of it, and half or more of such forms ionised in a larger cell."}, "the level (+2/0) from the conduction edge once each charge has made the most downhill of its lowest few hops, if any, in eV": {"sites": 24, "mean": {"HSE06": 0.64, "DD-PBE0": 0.31, "HISS": 0.36, "HSE06, relaxed": 0.6}, "standard_deviation": {"HSE06": 0.31, "DD-PBE0": 0.31, "HISS": 0.37, "HSE06, relaxed": 0.3}, "least": {"HSE06": -0.13, "DD-PBE0": -0.48, "HISS": -0.62, "HSE06, relaxed": -0.16}, "most": {"HSE06": 1.09, "DD-PBE0": 0.77, "HISS": 0.97, "HSE06, relaxed": 1.05}, "HSE06's_mean_by_the_metals": {"In2Ga": "0.60 at 10 sites", "In4": "0.64 at 5 sites", "InGa2": "0.77 at 5 sites"}, "note": "It leaves out the 3 at which r²SCAN traps nothing, which probably lowers it. At 1 of the film's sites the form at charge 0 lies over 1 eV above another trap that its search found, and such sites raise the mean. At 7 of those 24 sites it rests on a form that is shallow in r²SCAN, with a filled level over the conduction edge or within 0.3 eV of it, and half or more of such forms ionised in a larger cell."}, "the level (+2/0) from the conduction edge with both charges at the chosen site, before any settling elsewhere, in eV": {"sites": 29, "mean": {"HSE06": 0.25, "DD-PBE0": -0.08, "HISS": -0.05}, "standard_deviation": {"HSE06": 0.32, "DD-PBE0": 0.32, "HISS": 0.35}, "least": {"HSE06": -0.34, "DD-PBE0": -0.68, "HISS": -0.7}, "most": {"HSE06": 1.01, "DD-PBE0": 0.68, "HISS": 0.8}, "HSE06's_mean_by_the_metals": {"In2Ga": "0.29 at 10 sites", "In2Ga2": "0.32 at 4 sites", "In4": "0.05 at 5 sites", "InGa2": "0.43 at 6 sites"}, "note": "It leaves out the 3 at which r²SCAN traps nothing, which probably lowers it. At 1 of the film's sites the form at charge 0 lies over 1 eV above another trap that its search found, and such sites raise the mean. At 8 of those 29 sites it rests on a form that is shallow in r²SCAN, with a filled level over the conduction edge or within 0.3 eV of it, and half or more of such forms ionised in a larger cell."}, "the formation energy at charge 0, in eV": {"sites": 27, "mean": {"HSE06": 3.51, "DD-PBE0": 3.55, "HISS": 3.98, "HSE06, relaxed": 3.51}, "standard_deviation": {"HSE06": 0.47, "DD-PBE0": 0.47, "HISS": 0.52, "HSE06, relaxed": 0.46}, "least": {"HSE06": 2.46, "DD-PBE0": 2.49, "HISS": 2.79, "HSE06, relaxed": 2.49}, "most": {"HSE06": 4.51, "DD-PBE0": 4.54, "HISS": 5.0, "HSE06, relaxed": 4.53}, "HSE06's_mean_by_the_metals": {"In2Ga": "3.48 at 10 sites", "In2Ga2": "3.96 at 3 sites", "In4": "3.39 at 5 sites", "InGa2": "3.85 at 5 sites"}, "note": "At 1 of the film's sites the form at charge 0 lies over 1 eV above another trap that its search found, and such sites raise the mean. At 7 of those 27 sites it rests on a form that is shallow in r²SCAN, with a filled level over the conduction edge or within 0.3 eV of it, and half or more of such forms ionised in a larger cell."}, "the trapped electrons' Kohn–Sham level, where it's the highest filled one, at charge 0, from the conduction edge, in eV": {"sites": 27, "mean": {"HSE06": -1.02, "DD-PBE0": -1.73, "HISS": -1.51, "HSE06, relaxed": -1.16}, "standard_deviation": {"HSE06": 0.37, "DD-PBE0": 0.4, "HISS": 0.47, "HSE06, relaxed": 0.3}, "least": {"HSE06": -1.95, "DD-PBE0": -2.7, "HISS": -2.64, "HSE06, relaxed": -1.97}, "most": {"HSE06": -0.24, "DD-PBE0": -0.88, "HISS": -0.48, "HSE06, relaxed": -0.55}, "HSE06's_mean_by_the_metals": {"In2Ga": "-0.96 at 10 sites", "In2Ga2": "-1.42 at 3 sites", "In4": "-0.91 at 5 sites", "InGa2": "-1.07 at 5 sites"}, "note": "It leaves out any site whose level is buried in the valence band in one of these methods, and so may be too shallow. At 7 of those 27 sites it rests on a form that is shallow in r²SCAN, with a filled level over the conduction edge or within 0.3 eV of it, and half or more of such forms ionised in a larger cell."}, "log10 of the rate per second of the lowest hop found at charge +2 (the vacancy moves), at 100 °C": {"sites": 27, "mean": {"HSE06": 5.4, "DD-PBE0": 5.4, "HISS": 4.6, "HSE06, relaxed": 5.4}, "standard_deviation": {"HSE06": 4.1, "DD-PBE0": 4.1, "HISS": 4.6, "HSE06, relaxed": 4.0}, "note": "At 1 of the 32 sites the hop is too fast for the theory in some method, and the mean takes its formula's rate all the same, up to kT/h."}, "log10 of the rate per second of the lowest hop found at charge +2 (the vacancy moves), at 250 °C": {"sites": 27, "mean": {"HSE06": 7.6, "DD-PBE0": 7.6, "HISS": 7.1, "HSE06, relaxed": 7.6}, "standard_deviation": {"HSE06": 2.9, "DD-PBE0": 2.9, "HISS": 3.2, "HSE06, relaxed": 2.8}, "note": "At 1 of the 32 sites the hop is too fast for the theory in some method, and the mean takes its formula's rate all the same, up to kT/h."}, "log10 of the rate per second of the lowest hop found at charge +2 (the vacancy moves), at 400 °C": {"sites": 27, "mean": {"HSE06": 8.8, "DD-PBE0": 8.8, "HISS": 8.4, "HSE06, relaxed": 8.8}, "standard_deviation": {"HSE06": 2.2, "DD-PBE0": 2.2, "HISS": 2.4, "HSE06, relaxed": 2.2}, "note": "At 2 of the 32 sites the hop is too fast for the theory in some method, and the mean takes its formula's rate all the same, up to kT/h."}, "log10 of the rate per second of the lowest hop found at charge 0 (the vacancy moves), at 100 °C": {"sites": 16, "mean": {"DD-PBE0": -14.4}, "standard_deviation": {"DD-PBE0": 8.0}}, "log10 of the rate per second of the lowest hop found at charge 0 (the vacancy moves), at 250 °C": {"sites": 16, "mean": {"DD-PBE0": -6.4}, "standard_deviation": {"DD-PBE0": 5.7}}, "log10 of the rate per second of the lowest hop found at charge 0 (the vacancy moves), at 400 °C": {"sites": 16, "mean": {"DD-PBE0": -2.0}, "standard_deviation": {"DD-PBE0": 4.4}}}